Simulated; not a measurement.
{"formula": "BaYb2CuO5", "space_group": "Pnma", "property": "the thermal expansion, the Grüneisen parameter, and the volume and bulk modulus when warm", "method": {"name": "quasi-harmonic phonons, starting from the crystal as relaxed in r²SCAN+U (U = 3 eV on Cu)", "program": "The DFT code; the learned potential PET-OMat", "settings": {"functional": "PBEsol", "axes": false}, "run_in": "PBEsol", "in_general": "Phonons at a few wavevectors are calculated with the crystal pulled and pushed, after relaxing it in the chosen functional. Grüneisen's relation gives the expansion, at the volume of 0 K. Further anharmonicity and magnetic disorder are left out. For 50 simple crystals at 300 K, PBEsol and r²SCAN were typically 5–10% off measurement, and one time in ten a quarter off (Adachi, 2009; Corruccini and Gniewek, 1961; others). The DFT code gives the forces and stresses. Our own scripts take the compliance and the phonons by finite differences, and sum over the modes. Learned potentials, on structures that they relaxed, usually guide the choice of wavevectors and swelling."}, "structure": {"cell": {"a": 12.041, "b": 5.602, "c": 7.069}, "sites": [["Ba", "4c", 0.0961, 0.25, 0.0703], ["Yb", "4c", 0.2126, 0.25, 0.6165], ["Yb", "4c", 0.4263, 0.25, 0.8971], ["Cu", "4c", 0.34, 0.25, 0.2852], ["O", "4c", 0.3992, 0.25, 0.5844], ["O", "8d", 0.0679, 0.5049, 0.6626], ["O", "8d", 0.228, 0.0026, 0.359]], "relaxed_in": "r²SCAN+U (U = 3 eV on Cu)", "starting_structure": "a measured one from the Crystallography Open Database"}, "values": {"mean_linear_thermal_expansion_at_300_K_by_PBEsol_in_10⁻⁶/K": null, "mean_linear_thermal_expansion_from_300_to_1000_K_by_PBEsol_in_10⁻⁶/K": null, "mean_Grüneisen_parameter_at_300_K_by_PBEsol": null, "thermal_pressure_coefficient_at_300_K_by_PBEsol_in_MPa/K": null, "Reuss_bulk_modulus_at_300_K_by_PBEsol_in_GPa": null, "heat_capacity_at_constant_pressure_at_300_K_by_PBEsol_in_J/(K·mol_of_atoms)": null, "volume_at_300_K_with_vibrations_by_PBEsol_in_Å³_per_atom": null, "mean_linear_thermal_expansion_at_300_K_in_the_full_quasi-harmonic_approximation_by_PBEsol_in_10⁻⁶/K": null, "share_of_the_positive_part_of_the_expansion_at_300_K_that_modes_with_a_negative_Grüneisen_parameter_cancel_by_PBEsol_in_%": null}, "notes_on_the_results": {"notes": ["Thermal expansion, quasi-harmonic to first order, in the DFT code with PBEsol, after relaxing the crystal again in that method, to 13.03 Å³ per atom. There it has lost its gap, so it is in another electronic state. Its largest moment there is 0.69 μB, where r²SCAN+U gave 0.92. The expansion isn't settled, since in at least one of its runs a moment ended 1.4 μB from its value in the relaxed crystal, because either the moments are delicate or that run settled in another magnetic state."]}, "run_times": {"this_calculation": ["PBEsol single point, with its SCF unconverged, 131 runs (72 atoms, spin-polarised): from 9.3 min (12 k-points) to 75 min (48 k-points) on 16 vCPUs, summing to 59 h.", "PBEsol single point, 110 runs (72 atoms, spin-polarised): from 9.4 min to 77 min (both of those: 48 k-points) on 32 vCPUs (AMD EPYC), summing to 73 h.", "PBEsol single point, 9 runs (72 atoms, spin-polarised): from 17 min (48 k-points) to 51 min (108 k-points) on 16 vCPUs, summing to 4.6 h.", "PBEsol relaxation, with its SCF unconverged (72 atoms, 48 k-points, spin-polarised): 37 min on 16 vCPUs (Intel Xeon).", "PBEsol relaxation (72 atoms, 48 k-points, spin-polarised, 8 steps): 2.8 h on 32 vCPUs (AMD EPYC).", "PBEsol single point, out of memory (72 atoms, 108 k-points, spin-polarised): 1 s on 32 vCPUs (AMD EPYC).", "The learned potential PET-OMat, relaxation, and quasi-harmonic phonons in supercells (72-atom unit cell): 8.1 min on 16 vCPUs (AMD EPYC).", "Together these used 3449 vCPU-hours."]}}